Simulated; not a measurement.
{"formula": "MoO3", "space_group": "Pc", "property": "Pockels effect", "method": {"name": "r²SCAN perturbation theory for χ⁽²⁾, the Raman tensors and the Born charges, and r²SCAN+rVV10 finite displacements for the vibrations at Γ, in a clamped cell at 0 K and at low optical frequency", "program": "The DFT code, with our own scripts for combining those by Veithen, Gonze and Ghosez's formula", "known_error": "In our tests on three crystals whose gaps in r²SCAN are under 1.5 eV, CdSe's r was 0.9 times the measured one, GaAs's 1.4 times, and CuCl's had the wrong sign."}, "notes": ["r is in Voigt's notation, with x along a, y along b and z normal to both. Symmetry gives the entries that aren't listed, and all change sign in the inverted crystal.", "Each largest value is over all polarisations of the light and directions of the field. The field's sense, which isn't given, is the one that makes r positive, and its parts' signs follow that.", "A field E changes the refractive index n by −n³rE/2.", "The electrons' and the ions' parts are given for the six largest entries only.", "The remaining notes are on the crystal's structure and ground state.", "The gap in r²SCAN+rVV10 is typically 20 to 30% too narrow, by our tests."], "caution": "The crystal's structure or ground state is in some doubt; see the notes after the results.", "structure": {"cell": {"a": 8.181, "b": 4.887, "c": 5.328, "beta": 108.12}, "sites": [["Mo", "2a", 0, 0.2286, 0], ["Mo", "2a", 0.5009, 0.2693, 0.7111], ["O", "2a", 0.1972, 0.0832, 0.0931], ["O", "2a", 0.3978, 0.507, 0.939], ["O", "2a", 0.5168, 0.0232, 1.016], ["O", "2a", 0.7051, 0.3889, 0.8134], ["O", "2a", 0.8939, 0.0226, 0.1845], ["O", "2a", 1.023, 0.4658, 0.7001]], "relaxed_in": "r²SCAN+rVV10", "starting_structure": "a calculated one from the Materials Project"}, "values": {"largest_r_pm_per_V": 12.0, "largest_n3r_pm_per_V": 138, "largest_n3r_over_the_permittivity_along_the_field_pm_per_V": 5.72, "of_the_largest_r": {"light_polarised": "at θ = 70° from z and φ = 48° from x", "field": "at θ = 84° from z and φ = 82° from x", "electrons_part_pm_per_V": 1.73, "ions_part_pm_per_V": 10.2, "clamped_permittivity_along_the_field": 59.3, "vibrations_that_give_most": [{"frequency_cm-1": 119, "part_pm_per_V": 4.73, "kinetic_energy": "63% on Mo and 37% on O"}]}, "of_the_largest_n3r": {"light_polarised": "at θ = 68° from z and φ = 61° from x", "field": "at θ = 84° from z and φ = 86° from x", "refractive_index": 2.323, "r_pm_per_V": 11.0, "electrons_part_pm_per_V": 1.49, "ions_part_pm_per_V": 9.52, "vibrations_that_give_most": [{"frequency_cm-1": 119, "part_pm_per_V": 3.76, "kinetic_energy": "63% on Mo and 37% on O"}, {"frequency_cm-1": 101, "part_pm_per_V": 1.87, "kinetic_energy": "72% on Mo and 28% on O"}]}, "of_the_largest_n3r_over_the_permittivity": {"light_polarised": "at θ = 66° from z and φ = 44° from x", "field": "at θ = 70° from z and φ = 11° from x", "refractive_index": 2.157, "r_pm_per_V": 4.26, "electrons_part_pm_per_V": 1.29, "ions_part_pm_per_V": 2.97, "clamped_permittivity_along_the_field": 7.43, "vibrations_that_give_most": [{"frequency_cm-1": 948, "part_pm_per_V": 1.39, "kinetic_energy": "88% on O and 12% on Mo"}, {"frequency_cm-1": 119, "part_pm_per_V": 0.8, "kinetic_energy": "63% on Mo and 37% on O"}]}, "r_pm_per_V": {"r62": 10.4, "r53": 5.54, "r42": 5.51, "r11": 4.4, "r13": -2.79, "r33": 2.69, "r31": -1.65, "r23": -0.82, "r51": 0.19, "r21": -0.03}, "electrons_parts_pm_per_V": {"r62": 1.59, "r53": 1.37, "r42": 0.37, "r11": 1.09, "r13": -0.43, "r33": 1.23}, "ions_parts_pm_per_V": {"r62": 8.84, "r53": 4.17, "r42": 5.14, "r11": 3.31, "r13": -2.36, "r33": 1.46}, "refractive_indices_for_light_polarised": {"at θ = 73° from z and φ = 0° from x": 1.949, "at θ = 17° from z and φ = 180° from x": 2.499, "along b": 2.554}}, "measured": ["Measured on MoO3 (Pnma): refractive index 2.3."], "ground_state": {"method": "r²SCAN+rVV10", "program": "dft", "energy_above_hull_meV_per_atom": 81, "magnetic_order": "none"}, "notes_on_the_results": {"notes": ["The electrons' response keeps r²SCAN's own gap, which is about 1.5 eV on its k-mesh, though a mesh can miss the band edges. The cell is clamped, as above its acoustic resonances, so the part that a piezoelectric strain adds is left out.", "The remaining notes are on the crystal's structure and ground state.", "In a separate calculation of its elastic constants at 0 K, a strain lowered the structure's energy, so it came out mechanically unstable. These values are for it undistorted.", "The crystal's relaxation moved far from the starting structure.", "Started from a learned potential's guess instead, DFT relaxes the crystal into another form, with space group Pc and 12.95 Å³ per atom, which is 64 meV per atom lower.", "The crystal lies 81 meV per atom above another structure of this formula, in space group P2_1/c.", "Another structure of this formula, a measured one (COD 9014987) in space group Pnma, lies 57 meV per atom below the crystal."]}, "run_times": {"this_property": ["r²SCAN DFPT Raman tensors and χ⁽²⁾ with their ground state (16 atoms, 75 k-points, 144-point k-mesh for the density and further k-points of its own for the field's response): 5.2 min on 16 vCPUs (Intel Xeon).", "r²SCAN+rVV10 finite-difference Γ-point phonons with their ground state (16 atoms, 120 k-points): 8.1 min on 16 vCPUs (Intel Xeon).", "r²SCAN DFPT permittivity and Born charges with their ground state (16 atoms, 120 k-points, further k-points of its own for the field's response): 2.2 min on 16 vCPUs (Intel Xeon).", "Together these used 4.1 vCPU-hours."]}}